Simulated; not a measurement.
{"formula": "YNiB4", "space_group": "I4/mmm", "property": "surface energy and work function", "of": {"face": "(1 1 0)", "terminations": ["half a plane of B, with B at 0.41 Å and Y at 0.59 Å beneath it as cut", "half a plane of B, with Ni at 0.85 Å beneath it as cut"]}, "method": {"name": "r²SCAN on a slab", "program": "dft", "known_error": "In our r²SCAN tests, work functions were 0.2 eV too low on average and up to 0.7 (37 faces of 16 crystals), and five elements' mean surface energies within 21% of measurement; compounds' are untested."}, "notes": ["The slab has no spin, so any moment that Ni would take up at the face is left out.", "The surface stress is rough: in our test on one face of a metal, it went from 0.8 to 1.9 N/m with the mesh and the thickness.", "The cut leaves half of one plane on each side, and a face that ends in a whole plane can have very different values.", "The cut breaks 35.4 Y–B (2.76 to 2.87 Å), 15.5 Ni–B (2.07 to 2.18 Å), 8.9 Y–Ni (2.95 Å) and 6.6 B–B (1.68 to 1.74 Å) bonds per nm², for the two new faces together.", "The slab's two sides differ, so its energy and stress are their means, and any pair of numbers is in the order of the terminations.", "The slab is bare and stoichiometric. A learned potential (PET-OMat) chose its cut and starting positions, from which r²SCAN relaxed it, with its middle held. A reconstruction may have been missed, and no other thickness was tried."], "structure": {"cell": {"a": 7.511, "c": 8.508}, "sites": [["Y", "4d", 0, 0.5, 0.25], ["Y", "4e", 0, 0, 0.2962], ["Ni", "8i", 0.2274, 0, 0], ["B", "16l", 0.2237, 0.3881, 0], ["B", "16m", 0.233, 0.233, 0.1524]], "relaxed_in": "r²SCAN", "starting_structure": "a calculated one from the Materials Project", "slab": {"atoms": 96, "thickness_A": 10.6, "surface_cell": {"a": 6.8, "b": 13.61, "gamma": 77.4}}}, "values": {"mean_surface_energy_J_per_m2": 2.49, "work_function_eV": [3.72, 4.84], "mean_tensile_surface_stress_averaged_over_directions_N_per_m": 2.1, "outer_atoms_move_out_from_slab_middle_A": [{"B": -0.11}, {"B": -0.2}]}, "ground_state": {"method": "r²SCAN", "program": "dft", "energy_above_hull_meV_per_atom": 0, "magnetic_order": "none"}, "notes_on_the_results": {"notes": ["Another cut of this face gives 2.51 J/m², as the mean of its two sides."]}, "run_times": {"this_property": ["The learned potential PET-OMat, first guess at the structure, which DFT may not use (24 atoms): 14 s on 4 vCPUs (AMD EPYC).", "The learned potential PET-OMat, screening and relaxations of candidate slabs, 4 runs: from 2.3 min (at most 112 atoms, 1 face) to 4.8 min (at most 200 atoms, 5 faces) on 16 vCPUs (AMD EPYC), summing to 15 min.", "r²SCAN relaxation in a fixed cell, 5 runs (cell with vacuum): from 44 s (48 atoms, 36 k-points, 7 steps) to 2.2 min (96 atoms, 18 k-points, 7 steps) on 16 vCPUs (AMD EPYC), summing to 7.8 min.", "r²SCAN single point, 9 runs: from 32 s (24 atoms, 768 k-points) to 2.2 min (24 atoms, 1,044 k-points) on 16 vCPUs (AMD EPYC), summing to 14 min.", "Together these used 9.6 vCPU-hours.", "These runs were for 5 cuts of its faces together."]}}